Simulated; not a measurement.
{"formula": "Pb3O2Br2", "space_group": "Pnma", "property": "orbital make-up of the electronic states", "method": {"name": "r²SCAN+rVV10, with Löwdin's projections of the states", "program": "our DFT code", "known_error": "In our tests on 61 crystals, our DFT code and VASP agreed within 0.05 eV on a centre and 1 point on a share nine times in ten, but another choice of orbitals often changes a share by 10 to 60% of itself, and typically moves a centre by 0.1 eV, or by 0.3 for an early metal's d and 0.7 for a metal's p."}, "notes": ["Our DFT code projects the states on free atoms' orbitals, made orthogonal by Löwdin's method, and our own script averages over energy, so counts and shares are approximate.", "A shell's centre is the mean energy of the middle 80% of its filled states, over all its element's atoms, and its marks are the means around their 10% and 90% points. Its count includes its share of the bonds, so a formally empty shell has one too.", "What a shell has below the lowest energy that is counted, as in the 2s bands of N, O and F, is left out, so its count can be short.", "Energies are from the valence-band top, and states are counted down to −12 eV, or −17 for Pb 6s. A shell may have gaps between its marks, so its centre is a mean and needn't be a level. Weight in a distant band can pull a mark far out, and the centre too.", "The shares of the highest filled and the lowest empty state are means over any states that are degenerate with them. Those within 0.3 eV can differ, since a flatter band nearby can outweigh that state.", "The rest of the states lies in shells that aren't named, such as most elements' outer s, or in no orbital, as between the atoms.", "These states are calculated without spin–orbit coupling, which would split Br 4p and Pb 6p.", "The remaining notes are on the crystal's structure and ground state.", "The gap in r²SCAN+rVV10 is typically 20 to 30% too narrow, by our tests.", "With spin–orbit coupling a gap in r²SCAN+rVV10 is usually too narrow, so it needn't be nearer the real one than the gap without."], "caution": "The crystal's structure or ground state is in some doubt; see the notes after the results.", "structure": {"cell": {"a": 12.229, "b": 5.876, "c": 9.787}, "sites": [["Pb", "4c", 0.0583, 0.25, 0.2118], ["Pb", "4c", 0.0776, 0.25, 0.5802], ["Pb", "4c", 0.286, 0.25, 0.8698], ["O", "8d", 0.079, 0.0042, 0.3905], ["Br", "4c", 0.3113, 0.25, 0.1966], ["Br", "4c", 0.369, 0.25, 0.5758]], "relaxed_in": "r²SCAN+rVV10", "starting_structure": "a measured one from the Crystallography Open Database"}, "values": {"filled_shells": {"Pb 6s": {"electrons_per_atom": 1.8, "centre_eV": -5.87, "lower_mark_eV": -7.5, "upper_mark_eV": -0.7}, "Pb 6p": {"electrons_per_atom": 1.1, "centre_eV": -2.51, "lower_mark_eV": -4.0, "upper_mark_eV": -0.8}, "O 2p": {"electrons_per_atom": 4.9, "centre_eV": -2.23, "lower_mark_eV": -5.8, "upper_mark_eV": -0.6}, "Br 4p": {"electrons_per_atom": 5.4, "centre_eV": -1.82, "lower_mark_eV": -3.5, "upper_mark_eV": -0.7}}, "shares_within_0.3_eV_of_the_valence_band_top_percent": {"O 2p": 49, "Pb 6s": 21, "Br 4p": 18, "Pb 6p": 10, "the rest": 2}, "shares_within_0.3_eV_of_the_conduction_band_bottom_percent": {"Pb 6p": 79, "Br 4p": 4, "Pb 6s": 3, "O 2p": 2, "the rest": 13}, "shares_of_the_highest_filled_state_percent": {"O 2p": 53, "Pb 6s": 22, "Br 4p": 15, "Pb 6p": 9, "the rest": 2}, "shares_of_the_lowest_empty_state_percent": {"Pb 6p": 79, "Br 4p": 3, "Pb 6s": 3, "O 2p": 1, "the rest": 14}}, "ground_state": {"method": "r²SCAN+rVV10", "program": "our DFT code", "energy_above_hull_meV_per_atom": 0, "magnetic_order": "none"}, "notes_on_the_results": {"notes": ["The remaining notes are on the crystal's structure and ground state.", "The ground state's band edges weren't searched for again with spin–orbit coupling, so its gap with that may be too wide."]}, "run_times": {"this_property": ["Our DFT code, r²SCAN+rVV10 single point with density of states (28 atoms, 45 k-points, 300-point k-mesh for the density of states): 84 s on 16 vCPUs (AMD EPYC)."]}}